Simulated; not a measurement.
{"formula": "TmMoO4F", "space_group": "C2/m", "property": "point defect", "of": {"defect": "interstitial O"}, "method": {"name": "HSE06 supercell at one k-point, with the atoms held where r²SCAN left them after a search in PBEsol, and corrected for its size", "program": "VASP 6.6.1, with our DFT code for the band gap and the permittivities, and pydefect 0.10.1 for the correction"}, "notes": ["Charges from +2 to −2 were calculated, in a supercell of 56 atoms whose images lie 9.7 Å apart. There, at one mean-value k-point, away from Γ, VASP relaxed 22 defect structures with PBEsol, and then, with r²SCAN, the best at each charge that the defect held. A relaxation stops, often at its first step in the second functional, once it is predicted to gain under 4 meV more in the first or 8 meV in the second, and that gain is counted. One that runs out of steps may have up to 50 meV left. The size correction (after Kumagai and Oba) uses a static permittivity of 7.5 to 9.8 by axis.", "Each charge's spin was chosen at a k-point that splits degenerate levels, and in PBEsol unless another came close there, so a higher one may be the true one. Only its likeliest places were calculated, so a lower one may have been missed. Only the nearest neighbours are listed, so longer bonds may be left out.", "The remaining notes are on the crystal's structure and ground state.", "Tm is calculated as trivalent, with its 4f electrons held in the core, so their moment and levels are left out. Its PAW file is pslibrary's, regenerated with an added f projector that was set by agreement with VASP.", "Tm's empty 4f level may really lie below the conduction band, and narrow the gap.", "The gap in r²SCAN is usually too narrow, unless a real 4f level lies inside it."], "caution": "Some of these results are doubtful; see the notes after them.", "values": {"host_band_gap_eV": 5.22, "stable_charges": [2, 1, 0, -2], "transition_levels": [{"charges": "+2/+1", "above_valence_band_eV": 0.51, "below_conduction_band_eV": 4.71}, {"charges": "+1/0", "above_valence_band_eV": 1.27, "below_conduction_band_eV": 3.95}, {"charges": "0/-2", "above_valence_band_eV": 3.21, "below_conduction_band_eV": 2.01}]}, "structure": {"cell": {"a": 9.344, "b": 7.185, "c": 6.868, "beta": 108.5}, "sites": [["Tm", "4i", 0.2017, 0, 0.1052], ["Mo", "4i", 0.3475, 0, 0.7195], ["O", "4i", 0.2605, 0, 0.4548], ["O", "4i", 0.4563, 0, 0.2215], ["O", "8j", 0.2094, 0.3082, 0.158], ["F", "4i", 0.0128, 0, 0.8287]], "relaxed_in": "r²SCAN", "starting_structure": "a calculated one from the Open Quantum Materials Database"}, "ground_state": {"method": "r²SCAN", "program": "our DFT code", "energy_above_hull_meV_per_atom": 28, "magnetic_order_without_4f_moments": "none"}, "notes_on_the_results": {"notes": ["VASP then ran HSE06 on five of the defect's structures and on the perfect cell, with the atoms held. Those are the states that were stable in r²SCAN or might become so, and the hybrid hasn't tested any other charge. The valence-band top is the perfect cell's highest level, moved by r²SCAN's step from its k-point to the true top, and the gap of 5.2 eV is HSE06's by our DFT code. The 4f electrons of Tm are held in the core, so any band edge, level or trapping that they would bring is left out.", "As the Fermi level rises through the gap, the defect's charge goes from +2 to +1, then 0, then −2. (+2/+1) lies 0.51 eV above the valence-band top and 4.71 eV below the conduction-band bottom. (+1/0) lies 1.27 eV above the valence-band top and 3.95 eV below the conduction-band bottom. (0/−2) lies 3.21 eV above the valence-band top and 2.01 eV below the conduction-band bottom. It takes more than one electron at once (negative U), and there the charge −1 lies 0.21 eV higher.", "Counting from the valence-band top, the study from r²SCAN's energies, in the same gap, has (+2/+1) at 0.42 eV; (+1/0) at 1.24 eV; (0/−2) at 3.08 eV.", "At a charge of −2, it has 1 Mo at 1.80 Å and 1 Tm at 2.25 Å. At a charge of 0, it has 1 O at 1.50 Å. At a charge of +1, with one unpaired electron and 91% of the atoms' spin on two O, it has 1 O at 1.37 Å. At a charge of +2, it has 2 O at 1.43 to 1.48 Å, and 2 O atoms have moved 0.6 to 0.7 Å towards it.", "At a charge of +1, HSE06 leaves a force of 1.3 eV/Å, net of any in the perfect cell, on an atom, so that state might gain up to some tenths of an eV by relaxing.", "In the study in r²SCAN, the last hole at a charge of +2 is bound hardly more deeply, if at all, than one that traps itself in the perfect crystal, which gains 0.87 eV with its self-interaction avoided. So it may belong or pass to the host, and that charge may not be stable. In such a compound of Mo, HSE06's gap may be too wide as well as too narrow, and the levels' depths err with it.", "The remaining notes are on the crystal's structure and ground state.", "The crystal lies 28 meV per atom above another structure of this formula, one from the Materials Project in space group P2_1/c."], "on_the_method": {"known_error": "This sort of defect wasn't checked systematically, but donors' levels deeper than 0.1 eV were 0.3 eV from measured ones on average, and anion vacancies' 0.5 eV."}}, "run_times": {"this_property": ["Our DFT code, r²SCAN single point (14 atoms, 48 k-points): 11 s on 4 vCPUs (Intel Xeon).", "Our DFT code, HSE06 single point with band energies (14 atoms, 30 k-points, bands at 3 k-points): 58 s on 16 vCPUs (Intel Xeon).", "Our DFT code, r²SCAN single point with band energies (14 atoms, 105 k-points, bands at 4 k-points): 32 s on 4 vCPUs (Intel Xeon).", "Our DFT code, r²SCAN DFPT Γ-point phonons, permittivity and Born charges with their ground state (14 atoms, 48 k-points): 4.7 min on 16 vCPUs (AMD EPYC).", "pydefect, finite-size charge corrections, 22 runs: 2 to 4 s each on 4 vCPUs, summing to 55 s.", "Its runs, timed or not, include those on the perfect crystal, and the semilocal search for the defect's structures."]}}